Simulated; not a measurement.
{"material": "amorphous SiO₂/largely crystalline HfO₂ with an oxide layer of 75% P and 25% La", "family": "dipole layers between amorphous silica and largely crystalline hafnia", "design": {"dopant": "La", "codopant": "P", "share": 75}, "added_cations_1e14_per_cm2": {"La": 1.81, "P": 5.44}, "method": "Learned potentials made this structure. NEP89 quenched the two films, and PET-MAD relaxed them, and then, with every mass set to 25 u, melted the middle of the stack at 5000 K, held it at 3200 K for 4.5 ps, cooled it to 1400 K in 9 ps and then to 100 K, and relaxed it. r²SCAN at 500 eV (PAW, Γ point, dipole correction) then relaxed it for up to 12 steps, towards 0.12 eV/Å. Atoms tagged 0 stayed where the potentials put them, and those tagged 2 moved as one body. The undoped stacks' and crystalline oxides' values were calculated beforehand in the DFT code, with the same PAW files. A threshold shift is the vacuum step of a blank, which is the same stack with a layer of HfO₂, less this stack's. In trials with P alone, no chain of bonds joined the silica to the hafnia in 3 of 16 cells. The shift of such a cell is that of two separate faces with the oxide between them, and not of a bonded gate stack.", "check_against_measurements": "This method missed its check: for six elements, differences between mean shifts were 0.32 V off, where 0.25 was allowed and predicting no change gives 0.44. That supports a large change's direction, and not its size. The other quantities are unchecked. No measured shift was compared for P.", "limits": "There is no silicon channel, gate metal or fixed charge, and the layer was put at the interface by hand. The potentials have no explicit long-range electrostatics. PET-MAD's energies favour large dipoles more than r²SCAN's do, so it probably exaggerates differences between layers. The slab's free faces can set its gap. The melt's height is fixed by an assumed volume for each oxide, which the added thickness mostly repeats.", "note": "This is one small glass. Its step scatters from glass to glass by 0.6 to 1.2 V, depending on the layer, so only the mean of many is a prediction. A state's shares are as the DFT code divides it among the atoms, and another division would give other shares.", "zero_of_the_shifts": "The blank only adds HfO₂ to HfO₂, which should shift nothing, yet its vacuum step lies 0.26 ± 0.05 V from that of the stack with no layer, for an unknown cause. So the zero of these shifts is unsure by about that much, and those from the blank were mostly more negative than the measured ones.", "threshold_shift_of_all_cells_V": {"mean": -0.51, "standard_error": 0.103, "cells": 127, "mean_from_the_stack_with_no_layer": -0.246}, "r2SCAN": {"vacuum_step_hafnia_less_silica_eV": 0.34, "slab_gap_eV": 3.797, "highest_filled_state_shares": {"O": 0.94, "Si": 0.0, "Hf": 0.06, "P": 0.0, "La": 0.0}, "lowest_empty_state_shares": {"O": 0.09, "Si": 0.01, "Hf": 0.02, "P": 0.0, "La": 0.88}, "threshold_shift_V": -1.967, "largest_force_left_eV_per_angstrom": 0.481, "dopants": {"La": {"effective_coordination_number": 5.39, "oxygen_bond_angstrom": 2.448, "share_of_its_oxygens_on_Si": 0.09, "share_of_its_oxygens_on_Hf": 0.64}, "P": {"effective_coordination_number": 3.88, "oxygen_bond_angstrom": 1.537, "share_of_its_oxygens_on_Si": 0.18, "share_of_its_oxygens_on_Hf": 0.5}}, "Si_O_Si_bridges": 45, "oxygens_on_one_Si": 6, "O_O_bonds": 0}, "structure_from_the_learned_potentials": {"cell_angstrom": [10.5, 10.5, 30.0], "elements": "O O O Si O Si Si Si O O O O O O Si O Si Si O O O O O O Si O Si O O Si Si Si O Si O O O Si Si O O O O O O O O Si O O O Si O Si O O O O O O Si O Si O Si O Si O Si O Si O O O O O O O Hf O O O O O O Hf Hf Hf O Hf O Hf O O Hf O O O O O O O O O O Hf O O Hf O O O O Hf O Hf Hf O O O O Hf O Hf O O Hf O O O Hf Hf O O Hf Hf Hf Hf O Hf Hf O O Hf P O O O O La P O O O O O O O P O O O P P La O O O O P", "tags": "10100011111111100111100011000101010111110011101110101110000000100111000011211211212212221111122212121121122211221111222221211221111121222221222111111111111111111111111111", "positions_angstrom": [[6.818, 7.54, 11.132], [4.009, 0.845, 5.724], [9.43, 1.39, 12.169], [4.506, 9.771, 5.839], [3.148, 3.468, 6.191], [2.521, 4.906, 6.788], [3.308, 5.11, 9.782], [9.166, 2.953, 9.226], [2.65, 10.068, 12.638], [8.302, 5.062, 12.296], [8.08, 4.614, 16.537], [0.715, 7.99, 10.177], [0.07, 6.38, 12.226], [7.868, 9.764, 12.111], [5.64, 2.223, 12.038], [4.399, 2.02, 8.084], [7.486, 9.611, 6.03], [4.159, 2.107, 9.672], [2.549, 9.551, 18.598], [1.523, 1.768, 12.158], [6.794, 1.457, 12.862], [7.993, 0.663, 5.889], [10.472, 0.589, 6.273], [8.596, 8.468, 5.616], [7.416, 9.0, 10.748], [6.824, 5.297, 10.023], [9.773, 7.464, 6.172], [3.448, 8.718, 5.128], [9.188, 4.302, 8.301], [2.915, 1.029, 11.927], [3.411, 1.947, 6.786], [7.325, 4.343, 11.217], [0.634, 7.739, 5.282], [0.118, 2.387, 11.697], [2.069, 1.305, 7.445], [3.196, 0.948, 10.326], [9.817, 5.252, 14.546], [8.185, 0.652, 12.866], [9.797, 5.13, 12.904], [8.073, 3.145, 10.408], [2.666, 6.396, 6.08], [0.243, 10.16, 8.669], [8.774, 8.818, 9.859], [3.497, 3.533, 10.124], [0.058, 3.781, 12.493], [9.349, 5.873, 6.099], [6.243, 9.704, 9.827], [1.243, 6.908, 11.248], [1.921, 5.672, 10.442], [8.902, 1.745, 8.167], [5.57, 1.911, 10.441], [9.834, 4.478, 6.813], [4.427, 6.03, 10.511], [9.482, 4.282, 15.82], [0.024, 2.633, 10.086], [1.863, 9.152, 6.968], [10.144, 7.732, 7.749], [6.03, 9.548, 5.257], [9.42, 3.087, 6.007], [0.948, 4.583, 6.962], [9.185, 1.55, 6.567], [3.348, 5.159, 8.145], [5.901, 6.618, 10.155], [7.209, 9.273, 7.593], [2.166, 7.961, 5.853], [5.319, 2.328, 16.141], [10.189, 8.674, 9.101], [6.071, 3.786, 12.097], [1.078, 0.036, 7.329], [4.611, 9.432, 7.436], [5.838, 8.989, 8.391], [5.655, 7.423, 8.78], [0.694, 6.099, 19.066], [3.322, 5.841, 19.124], [1.62, 4.238, 24.82], [8.629, 0.508, 14.469], [8.293, 0.6, 21.352], [4.059, 0.729, 24.87], [9.542, 0.868, 19.839], [8.704, 5.712, 19.689], [1.655, 2.491, 22.863], [6.112, 5.583, 18.94], [1.619, 0.738, 24.816], [6.872, 7.732, 24.821], [0.466, 0.856, 21.272], [5.496, 4.232, 23.347], [0.248, 4.234, 23.344], [8.165, 5.981, 24.444], [3.149, 4.201, 21.09], [6.906, 2.177, 20.75], [3.981, 8.522, 16.829], [2.075, 6.159, 20.75], [5.793, 2.518, 19.006], [4.062, 4.231, 24.871], [5.496, 0.73, 23.348], [9.309, 0.734, 24.872], [4.275, 0.413, 17.461], [1.657, 9.482, 22.862], [10.445, 9.57, 19.461], [9.312, 4.233, 24.87], [2.936, 7.914, 20.864], [0.467, 7.626, 21.168], [9.628, 2.485, 23.054], [7.14, 9.723, 16.894], [0.5, 4.209, 21.032], [8.163, 9.48, 24.446], [9.633, 9.486, 23.057], [4.38, 2.48, 23.057], [9.638, 7.644, 19.592], [2.927, 2.959, 18.854], [6.906, 5.983, 22.861], [9.631, 5.983, 23.051], [2.893, 0.722, 20.669], [4.483, 4.181, 19.538], [5.766, 7.731, 21.213], [10.016, 4.224, 19.309], [8.162, 2.482, 24.447], [4.381, 9.48, 23.054], [6.908, 9.477, 22.864], [6.871, 4.235, 24.817], [1.621, 7.731, 24.814], [6.398, 5.461, 16.974], [1.657, 5.979, 22.858], [6.284, 1.067, 17.614], [0.495, 2.24, 19.091], [4.382, 5.98, 23.054], [0.245, 0.736, 23.347], [5.692, 0.635, 21.242], [7.462, 0.501, 19.158], [5.986, 4.212, 21.13], [1.819, 9.536, 20.709], [1.974, 2.457, 20.712], [9.313, 7.731, 24.867], [8.616, 2.874, 19.846], [0.248, 7.732, 23.342], [5.5, 7.73, 23.347], [2.912, 5.98, 24.443], [2.911, 2.482, 24.446], [4.061, 7.73, 24.871], [6.981, 6.222, 20.742], [2.913, 9.479, 24.445], [6.905, 2.481, 22.864], [6.868, 0.731, 24.817], [6.826, 9.479, 20.715], [7.681, 8.4, 17.41], [3.573, 8.441, 14.323], [9.451, 2.805, 15.056], [8.309, 7.88, 21.1], [7.462, 8.24, 18.953], [2.159, 5.547, 17.231], [4.529, 3.606, 15.992], [1.938, 7.45, 15.913], [5.115, 9.254, 19.056], [7.904, 1.722, 16.592], [4.174, 1.802, 12.638], [6.826, 7.332, 16.65], [2.281, 7.635, 12.318], [4.636, 8.603, 12.056], [3.36, 8.679, 12.741], [10.256, 0.862, 16.413], [5.32, 4.682, 15.218], [2.213, 10.022, 15.751], [9.072, 1.407, 15.676], [2.804, 8.661, 15.701], [1.973, 1.477, 17.248], [3.034, 3.398, 15.747], [9.164, 8.045, 17.351], [4.556, 4.427, 17.37], [0.058, 4.251, 17.061], [3.996, 9.534, 18.121]]}, "structure_after_r2SCAN": {"cell_angstrom": [10.5, 10.5, 30.0], "elements": "O O O Si O Si Si Si O O O O O O Si O Si Si O O O O O O Si O Si O O Si Si Si O Si O O O Si Si O O O O O O O O Si O O O Si O Si O O O O O O Si O Si O Si O Si O Si O Si O O O O O O O Hf O O O O O O Hf Hf Hf O Hf O Hf O O Hf O O O O O O O O O O Hf O O Hf O O O O Hf O Hf Hf O O O O Hf O Hf O O Hf O O O Hf Hf O O Hf Hf Hf Hf O Hf Hf O O Hf P O O O O La P O O O O O O O P O O O P P La O O O O P", "tags": "10100011111111100111100011000101010111110011101110101110000000100111000011211211212212221111122212121121122211221111222221211221111121222221222111111111111111111111111111", "positions_angstrom": [[6.79, 7.456, 11.101], [4.009, 0.845, 5.724], [9.384, 1.304, 12.125], [4.506, 9.771, 5.839], [3.148, 3.468, 6.191], [2.521, 4.906, 6.788], [3.258, 5.11, 9.775], [9.141, 2.95, 9.217], [2.435, 10.003, 12.316], [8.187, 5.121, 12.093], [7.557, 4.593, 16.173], [0.699, 7.975, 10.131], [0.004, 6.357, 12.157], [7.862, 9.645, 12.069], [5.574, 2.14, 12.008], [4.399, 2.02, 8.084], [7.486, 9.611, 6.03], [4.122, 2.121, 9.653], [1.76, 9.455, 18.193], [1.476, 1.836, 12.164], [6.742, 1.354, 12.767], [7.993, 0.663, 5.889], [10.472, 0.589, 6.273], [8.596, 8.468, 5.616], [7.394, 8.913, 10.716], [6.624, 5.198, 9.927], [9.773, 7.464, 6.172], [3.448, 8.718, 5.128], [9.188, 4.302, 8.301], [2.807, 1.022, 11.827], [3.411, 1.947, 6.786], [7.203, 4.288, 11.123], [0.634, 7.739, 5.282], [0.036, 2.357, 11.69], [2.069, 1.305, 7.445], [3.077, 1.006, 10.227], [9.527, 5.214, 14.399], [8.126, 0.547, 12.785], [9.643, 5.137, 12.775], [8.0, 3.106, 10.347], [2.666, 6.396, 6.08], [0.243, 10.16, 8.669], [8.745, 8.76, 9.815], [3.512, 3.554, 10.131], [-0.117, 3.76, 12.444], [9.349, 5.873, 6.099], [6.243, 9.679, 9.824], [1.18, 6.852, 11.171], [1.818, 5.602, 10.358], [8.902, 1.745, 8.167], [5.517, 1.844, 10.411], [9.834, 4.478, 6.813], [4.316, 6.092, 10.509], [8.985, 4.211, 15.563], [-0.021, 2.607, 10.08], [1.863, 9.152, 6.968], [10.144, 7.732, 7.749], [6.03, 9.548, 5.257], [9.42, 3.087, 6.007], [0.948, 4.583, 6.962], [9.185, 1.55, 6.567], [3.348, 5.159, 8.145], [5.818, 6.586, 10.139], [7.209, 9.273, 7.593], [2.166, 7.961, 5.853], [4.269, 2.245, 15.723], [10.174, 8.675, 9.088], [6.016, 3.701, 12.067], [1.078, 0.036, 7.329], [4.611, 9.432, 7.436], [5.838, 8.989, 8.391], [5.655, 7.423, 8.78], [-0.032, 6.097, 18.578], [2.596, 5.792, 18.65], [0.852, 4.148, 24.314], [8.473, 0.32, 14.383], [7.573, 0.507, 20.749], [3.291, 0.639, 24.364], [8.846, 0.81, 19.226], [7.985, 5.637, 19.213], [0.888, 2.401, 22.357], [5.417, 5.516, 18.437], [0.851, 0.648, 24.31], [6.104, 7.642, 24.314], [-0.292, 0.761, 20.752], [4.729, 4.142, 22.84], [-0.519, 4.145, 22.838], [7.397, 5.891, 23.938], [2.433, 4.123, 20.583], [6.205, 2.094, 20.232], [3.235, 8.444, 16.521], [1.328, 6.098, 20.278], [5.112, 2.518, 18.463], [3.294, 4.141, 24.364], [4.729, 0.64, 22.841], [8.542, 0.644, 24.366], [3.506, 0.341, 17.148], [0.89, 9.393, 22.356], [9.7, 9.472, 18.954], [8.545, 4.143, 24.364], [2.168, 7.839, 20.414], [-0.303, 7.553, 20.678], [8.86, 2.396, 22.548], [6.346, 9.659, 16.352], [-0.224, 4.172, 20.587], [7.395, 9.391, 23.94], [8.865, 9.396, 22.55], [3.612, 2.391, 22.551], [8.889, 7.581, 19.088], [2.324, 2.828, 18.361], [6.139, 5.894, 22.355], [8.863, 5.893, 22.545], [2.169, 0.618, 20.234], [3.775, 4.139, 19.046], [5.035, 7.633, 20.712], [9.324, 4.167, 18.878], [7.394, 2.393, 23.941], [3.614, 9.39, 22.548], [6.14, 9.387, 22.357], [6.104, 4.145, 24.311], [0.853, 7.642, 24.308], [5.77, 5.358, 16.507], [0.89, 5.89, 22.352], [5.485, 1.029, 17.122], [-0.114, 2.218, 18.692], [3.614, 5.891, 22.548], [-0.522, 0.646, 22.841], [4.972, 0.579, 20.721], [6.699, 0.477, 18.586], [5.255, 4.128, 20.624], [1.024, 9.458, 20.242], [1.287, 2.353, 20.264], [8.545, 7.641, 24.36], [7.922, 2.797, 19.3], [-0.519, 7.642, 22.836], [4.732, 7.64, 22.841], [2.145, 5.89, 23.936], [2.144, 2.392, 23.939], [3.294, 7.64, 24.364], [6.259, 6.143, 20.266], [2.145, 9.389, 23.938], [6.137, 2.391, 22.358], [6.101, 0.642, 24.311], [6.094, 9.403, 20.212], [6.929, 8.356, 16.882], [3.383, 8.591, 14.106], [8.973, 2.688, 14.886], [7.561, 7.804, 20.585], [6.73, 8.216, 18.426], [1.46, 5.708, 16.75], [3.752, 3.65, 15.5], [1.392, 7.486, 15.162], [4.333, 9.138, 18.708], [6.964, 1.752, 15.906], [4.104, 1.687, 12.577], [6.083, 7.236, 16.164], [2.293, 7.54, 12.155], [4.574, 8.691, 11.891], [3.268, 8.692, 12.525], [9.235, 0.928, 16.696], [4.759, 4.539, 14.736], [1.643, 10.052, 15.282], [8.377, 1.376, 15.546], [2.266, 8.703, 15.257], [1.319, 1.604, 16.777], [2.253, 3.653, 15.184], [8.411, 8.016, 16.787], [3.821, 4.494, 16.852], [-0.452, 4.132, 16.782], [3.222, 9.466, 17.796]]}, "run_times": ["melt and quench of 2 cells with the learned potential PET-MAD, 64 runs (170 atoms): 2,454 to 5,757 s each on 4 vCPUs (AMD EPYC, Intel Xeon).", "r²SCAN relaxation, 128 runs (170 atoms): 108 to 1,222 s each on 16 vCPUs (AMD EPYC, Intel Xeon).", "HSE06 single point, 4 runs (170 atoms): 408 to 921 s each on 16 vCPUs (AMD EPYC, Intel Xeon)."]}